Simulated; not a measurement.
{"formula": "C18H24CdN10O6", "space_group": "P-1", "property": "electric field gradients and quadrupole couplings", "method": {"name": "r²SCAN+rVV10", "program": "dft", "known_error": "In our tests on 74 crystals, 83 quadrupole couplings of various elements lay typically 10% from the measured ones, and within 25% four times in five, though small ones can be far off."}, "notes": ["The gradients are for atoms at rest. Vzz is the tensor's principal value of largest size. A coupling is the size of eQVzz/h, for the isotope's tabulated quadrupole moment Q (Stone, IAEA, INDC(NDS)-0833, 2021). A site's number counts its element's sites in the structure's order.", "Our tests had no ²H, and no ¹⁴N in a molecule. Where water or a CH₃, NH₃ or NH₄ group turns, a measured coupling is an average, and can be far smaller.", "The remaining notes are on the crystal's structure and ground state.", "The gap in r²SCAN+rVV10 is typically 20 to 30% too narrow, by our tests."], "caution": "Some of these results are doubtful; see the notes after them.", "structure": {"cell": {"a": 7.769, "b": 9.169, "c": 9.436, "alpha": 61.1, "beta": 74.18, "gamma": 67.22}, "sites": [["Cd", "1a", 0, 0, 0], ["C", "2i", 0.0084, 0.277, 0.2991], ["C", "2i", 0.0251, 0.197, 0.5917], ["C", "2i", 0.0446, 0.5806, 0.1422], ["C", "2i", 0.199, 0.2417, 0.5639], ["C", "2i", 0.2229, 0.8268, 0.46], ["C", "2i", 0.2296, 0.8789, 0.2975], ["C", "2i", 0.2374, 0.4418, 0.835], ["C", "2i", 0.2407, 0.2718, 0.9231], ["C", "2i", 0.2467, 0.5333, 0.1554], ["O", "2i", 0.3152, 0.7995, 0.7783], ["O", "2i", 0.3312, 0.9106, 0.931], ["O", "2i", 0.4539, 0.1004, 0.2687], ["N", "2i", 0.0563, 0.5347, 0.7938], ["N", "2i", 0.0607, 0.779, 0.5293], ["N", "2i", 0.0652, 0.2588, 0.9369], ["N", "2i", 0.0748, 0.8651, 0.2662], ["N", "2i", 0.3984, 0.8693, 0.8119], ["H", "2i", 0.0428, 0.7828, 0.7499], ["H", "2i", 0.1608, 0.2319, 0.2857], ["H", "2i", 0.1749, 0.3829, 0.495], ["H", "2i", 0.2661, 0.599, 0.2178], ["H", "2i", 0.2436, 0.2028, 0.68], ["H", "2i", 0.3128, 0.1776, 0.4956], ["H", "2i", 0.3201, 0.5793, 0.0333], ["H", "2i", 0.3102, 0.3932, 0.2194], ["H", "2i", 0.3119, 0.8228, 0.5326], ["H", "2i", 0.3339, 0.9271, 0.2022], ["H", "2i", 0.3424, 0.5065, 0.7988], ["H", "2i", 0.3574, 0.1597, 0.9762]], "relaxed_in": "r²SCAN+rVV10", "starting_structure": "a measured one from the Crystallography Open Database"}, "values": {"sites": {"Cd": {"Vzz_1e21_V_per_m2": 10.5, "asymmetry": 0.48}, "C1": {"Vzz_1e21_V_per_m2": -4.08, "asymmetry": 0.79}, "C2": {"Vzz_1e21_V_per_m2": -1.91, "asymmetry": 0.1}, "C3": {"Vzz_1e21_V_per_m2": -2.05, "asymmetry": 0.04}, "C4": {"Vzz_1e21_V_per_m2": 1.25, "asymmetry": 0.63}, "C5": {"Vzz_1e21_V_per_m2": -2.68, "asymmetry": 0.53}, "C6": {"Vzz_1e21_V_per_m2": -2.15, "asymmetry": 0.13}, "C7": {"Vzz_1e21_V_per_m2": -2.36, "asymmetry": 0.72}, "C8": {"Vzz_1e21_V_per_m2": -2.22, "asymmetry": 0.19}, "C9": {"Vzz_1e21_V_per_m2": 1.39, "asymmetry": 0.27}, "O1": {"Vzz_1e21_V_per_m2": 21.2, "asymmetry": 0.93, "isotope": "17O", "quadrupole_coupling_size_MHz": 13.1, "highest_NQR_line_MHz": 3.52}, "O2": {"Vzz_1e21_V_per_m2": 22.0, "asymmetry": 0.7, "isotope": "17O", "quadrupole_coupling_size_MHz": 13.6, "highest_NQR_line_MHz": 3.79}, "O3": {"Vzz_1e21_V_per_m2": 21.1, "asymmetry": 0.97, "isotope": "17O", "quadrupole_coupling_size_MHz": 13.1, "highest_NQR_line_MHz": 3.47}, "N1": {"Vzz_1e21_V_per_m2": -5.58, "asymmetry": 0.18, "Vzz_axis": "at 90° to its shortest bond (to C)", "isotope": "14N", "quadrupole_coupling_size_MHz": 2.76, "highest_NQR_line_MHz": 2.19}, "N2": {"Vzz_1e21_V_per_m2": -5.69, "asymmetry": 0.21, "Vzz_axis": "at 89° to its shortest bond (to C)", "isotope": "14N", "quadrupole_coupling_size_MHz": 2.81, "highest_NQR_line_MHz": 2.25}, "N3": {"Vzz_1e21_V_per_m2": -5.36, "asymmetry": 0.52, "Vzz_axis": "at 53° to its shortest bond (to C)", "isotope": "14N", "quadrupole_coupling_size_MHz": 2.65, "highest_NQR_line_MHz": 2.33}, "N4": {"Vzz_1e21_V_per_m2": -5.37, "asymmetry": 0.45, "Vzz_axis": "at 54° to its shortest bond (to C)", "isotope": "14N", "quadrupole_coupling_size_MHz": 2.66, "highest_NQR_line_MHz": 2.29}, "N5": {"Vzz_1e21_V_per_m2": 0.5, "asymmetry": 0.5, "Vzz_axis": "towards a neighbouring O", "isotope": "14N", "quadrupole_coupling_size_MHz": 0.248, "highest_NQR_line_MHz": 0.217}, "H1": {"Vzz_1e21_V_per_m2": 2.57, "asymmetry": 0.07, "isotope": "2H", "quadrupole_coupling_size_MHz": 0.177, "highest_NQR_line_MHz": 0.136}, "H2": {"Vzz_1e21_V_per_m2": 2.6, "asymmetry": 0.07, "isotope": "2H", "quadrupole_coupling_size_MHz": 0.18, "highest_NQR_line_MHz": 0.138}, "H3": {"Vzz_1e21_V_per_m2": 2.78, "asymmetry": 0.03, "isotope": "2H", "quadrupole_coupling_size_MHz": 0.192, "highest_NQR_line_MHz": 0.145}, "H4": {"Vzz_1e21_V_per_m2": 2.76, "asymmetry": 0.03, "isotope": "2H", "quadrupole_coupling_size_MHz": 0.191, "highest_NQR_line_MHz": 0.145}, "H5": {"Vzz_1e21_V_per_m2": 2.78, "asymmetry": 0.03, "isotope": "2H", "quadrupole_coupling_size_MHz": 0.192, "highest_NQR_line_MHz": 0.146}, "H6": {"Vzz_1e21_V_per_m2": 2.65, "asymmetry": 0.03, "isotope": "2H", "quadrupole_coupling_size_MHz": 0.183, "highest_NQR_line_MHz": 0.139}, "H7": {"Vzz_1e21_V_per_m2": 2.76, "asymmetry": 0.03, "isotope": "2H", "quadrupole_coupling_size_MHz": 0.191, "highest_NQR_line_MHz": 0.145}, "H8": {"Vzz_1e21_V_per_m2": 2.78, "asymmetry": 0.05, "isotope": "2H", "quadrupole_coupling_size_MHz": 0.192, "highest_NQR_line_MHz": 0.147}, "H9": {"Vzz_1e21_V_per_m2": 2.84, "asymmetry": 0.1, "isotope": "2H", "quadrupole_coupling_size_MHz": 0.197, "highest_NQR_line_MHz": 0.152}, "H10": {"Vzz_1e21_V_per_m2": 3.0, "asymmetry": 0.08, "isotope": "2H", "quadrupole_coupling_size_MHz": 0.207, "highest_NQR_line_MHz": 0.16}, "H11": {"Vzz_1e21_V_per_m2": 2.95, "asymmetry": 0.11, "isotope": "2H", "quadrupole_coupling_size_MHz": 0.204, "highest_NQR_line_MHz": 0.158}, "H12": {"Vzz_1e21_V_per_m2": 2.95, "asymmetry": 0.09, "isotope": "2H", "quadrupole_coupling_size_MHz": 0.204, "highest_NQR_line_MHz": 0.157}}}, "ground_state": {"method": "r²SCAN+rVV10", "program": "dft", "energy_above_hull_meV_per_atom": 298, "magnetic_order": "none"}, "notes_on_the_results": {"notes": ["By Löwdin's projections, N1's p orbital along the axis of Vzz holds 1.49 electrons, and the two across it 1.19 each on average; N2's p orbital along the axis of Vzz holds 1.49 electrons, and the two across it 1.19 each on average; N4's p orbital along the axis of Vzz holds 1.55 electrons, and the two across it 1.23 each on average. These counts move charge from anions to cations, so they compare only between sites with like neighbours, and to about 0.03 electron. In our tests such counts followed large changes of a gradient, but not always those of about 10%.", "Where the asymmetry is near 1, Vzz's sign and axis say little.", "The remaining notes are on the crystal's structure and ground state.", "Its volume ends 5% smaller than in the measured structure from which it began. The calculation leaves out thermal and zero-point expansion."]}, "run_times": {"this_property": ["r²SCAN+rVV10 single point with electric field gradients (59 atoms, 80 k-points): 30 s on 16 vCPUs (AMD EPYC).", "r²SCAN+rVV10 single point (59 atoms, 80 k-points): 48 s on 16 vCPUs (AMD EPYC).", "Together these used 21 vCPU-minutes."]}}